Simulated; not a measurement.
{"formula": "SrZnSnF6", "space_group": "P312", "property": "relaxed structure and formation energy", "method": {"name": "r²SCAN", "program": "our DFT code", "known_error": "On oxides and halides in our tests, it missed measured formation enthalpies by 0.07 eV per atom and volumes by 1% on average. Its competing phases and elements may have used any of our builds. Put on one zero, their energies agreed within 0.13 meV per atom in nine of ten, but about one magnetic run in fifty ended in another state."}, "notes": ["A learned potential took the relaxation's first steps, and DFT finished it. No distortion of lower symmetry was looked for, except any that an order of spins or orbitals brings, so the crystal may be unstable against one.", "The values with spin–orbit coupling rest on a further run, with no atom moved. All the others leave it out.", "The hull is built from a list of measured and predicted phases of these elements, in the same method. Most of those were relaxed by a learned potential and then loosely by DFT, which in a few left the potential's cell as it was.", "Through its 6 F, Sr shares edges with 3 Zn, and corners with 6 Sn. Through its 6 F, Zn shares edges with 3 Sr, and corners with 6 Sn. Through its 6 F, Sn shares corners with 6 Sr and 6 Zn.", "Our list of phases has no other structure of this formula, so none was compared.", "The gap of a halide in r²SCAN is typically 25 to 35% too narrow, by our tests."], "values": {"formation_energy_eV_per_atom": -2.936, "energy_above_hull_meV_per_atom": 151, "cohesive_energy_eV_per_atom": 4.25, "band_gap_eV": 3.82, "gap_is_direct": false, "least_direct_gap_eV": 4.19, "density_g_per_cm3": 4.41, "volume_Å3_per_atom": 16.14, "magnetic_order": "none", "formation_energy_with_spin_orbit_eV_per_atom": -2.932, "band_gap_with_spin_orbit_eV": 3.79, "least_direct_gap_with_spin_orbit_eV": 4.16, "dimensions_of_bonding": 3, "is_polar": false, "nearest_neighbours_Å": {"Zn–F": 2.05, "Sr–F": 2.4, "Sn–F": 2.42}, "neighbours": {"Sr": "6 F at 2.40 Å [SrF₆ octahedron, angles 75 to 99°]", "Zn": "6 F at 2.05 Å [ZnF₆ octahedron, angles 85 to 92°]", "Sn": "6 F at 2.42 Å [SnF₆ octahedron, angles 81 to 96°]", "F": "1 Zn at 2.05 Å, 1 Sr at 2.40 Å and 1 Sn at 2.42 Å"}, "shortest_distances_of_other_pairs_Å": {"Sr–Zn": 3.35}, "lowest_mixture_of_other_formulas": [{"formula": "SrSn2F6", "space_group": "P-1", "share_of_atoms": 0.5, "formation_energy_eV_per_atom": -3.033, "structure_is_by_analogy": true}, {"formula": "ZnF2", "space_group": "P4_2/mnm", "share_of_atoms": 0.333, "formation_energy_eV_per_atom": -2.591, "structure_is_from": "the Materials Project"}, {"formula": "SrF2", "space_group": "Fm-3m", "share_of_atoms": 0.167, "formation_energy_eV_per_atom": -4.24, "structure_is_from": "the Materials Project"}], "energy_above_that_mixture_meV_per_atom": 151}, "structure": {"cell": {"a": 5.808, "c": 4.974}, "sites": [["Sr", "1a", 0, 0, 0], ["Zn", "1c", "1/3", "2/3", 0], ["Sn", "1f", "2/3", "1/3", 0.5], ["F", "6l", 0.0329, 0.3791, 0.2282]], "relaxed_in": "r²SCAN", "before_relaxation": {"source": "a calculated one from the Alexandria database", "space_group": "P312", "cell": {"a": 5.874, "c": 5.073}, "sites": [["Sr", "1a", 0, 0, 0], ["Zn", "1c", "1/3", "2/3", 0], ["Sn", "1f", "2/3", "1/3", 0.5], ["F", "6l", 0.0301, 0.3761, 0.2279]]}}, "repeats": [{"of": "relaxation and ground state", "report": ["VASP relaxed SrZnSnF₆ again in r²SCAN, from our DFT code's structure but with its own starting spins, with VASP's own PAW files and energies of the elements. Our DFT code's values are in brackets.", "It has space group P312, with a = 5.810 Å (5.808 Å), c = 4.985 Å (4.974 Å), and no atom shifted by more than 0.003 Å within the cell.", "Formation energy: −2.948 eV per atom (−2.936).", "Volume: 16.19 Å³ per atom (16.14).", "Gap: 3.85 eV (3.82)."], "run_times": {"this_calculation": ["The learned potential PET-OMat, finite-difference Hessian to precondition DFT's relaxation, 2 runs (9 atoms): 10 to 11 s each on 4 vCPUs (AMD EPYC)."]}}], "notes_on_the_results": {"notes": ["The formation energy is relative to fcc Sr (ferromagnetic in r²SCAN, unlike the real metal; the moments lower that metal by about 8 meV per Sr atom), hcp Zn, grey Sn and F₂ molecules.", "No moments survive from a start with parallel spins.", "The band gap is indirect, from a point near k = (0.66, −0.32, 0.28) to A. The least direct gap lies at A. Here k is in the reciprocal axes of the conventional cell."]}, "run_times": {"relaxation_and_ground_state": ["The learned potential PET-MAD, first guess at the structure, which DFT may not use (9 atoms): 13 s on 4 vCPUs (AMD EPYC).", "Our DFT code, r²SCAN single point, 2 runs (9 atoms): 6 s (4×4×4 k-mesh) and 10 s (80 k-points, spin-polarised) on 4 vCPUs (AMD EPYC).", "Our DFT code, r²SCAN relaxation (9 atoms, 80 k-points, 6 steps): 12 s on 4 vCPUs (AMD EPYC).", "Our DFT code, r²SCAN relaxation (9 atoms, 324 k-points, 2 steps): 7 s on 16 vCPUs (AMD EPYC).", "Our DFT code, r²SCAN single point with band energies, 3 runs (9 atoms, 80 k-points): from 12 s (bands at 42 k-points) to 14 s (bands at 52 k-points) on 4 vCPUs (AMD EPYC), summing to 39 s.", "Our DFT code, r²SCAN+SOC single point with band energies (9 atoms, 4×4×4 k-mesh, bands at 10 k-points): 15 s on 4 vCPUs (AMD EPYC).", "Together these used 8.2 vCPU-minutes."]}}